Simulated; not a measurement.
{"formula": "K4CrBr6", "space_group": "C2/c", "property": "orbital make-up of the electronic states", "method": {"name": "r²SCAN+U+rVV10 (U = 1 eV on Cr), with Löwdin's projections of the states", "program": "our DFT code", "known_error": "In our tests on eleven compounds of Cr to Ni, VASP's U, which acts on other orbitals than our DFT code's, gave the d states 1 to 9 points more of the valence edge, in one made the lowest empty state another band's, and moved the d states' centre up by up to 0.4 eV and the anion's p down by up to 0.6 in the five where those were compared, while another choice of orbitals often changes a share by 10 to 60% of itself."}, "notes": ["Our DFT code projects the states on free atoms' orbitals, made orthogonal by Löwdin's method, and our own script averages over energy, so counts and shares are approximate.", "A shell's centre is the mean energy of the middle 80% of its filled states, over all its element's atoms, and its marks are the means around their 10% and 90% points. Its count includes its share of the bonds, so a formally empty shell has one too.", "Energies are from the valence-band top, and states are counted down to −17 eV. A shell may have gaps between its marks, so its centre is a mean and needn't be a level. Weight in a distant band can pull a mark far out, and the centre too.", "The U lowers the filled states of the shell that it acts on and raises the empty ones, so these figures depend on its size.", "The shares of the highest filled and the lowest empty state are means over any states that are degenerate with them. Those within 0.3 eV can differ, since a flatter band nearby can outweigh that state.", "The rest of the states lies in shells that aren't named, such as most elements' outer s, or in no orbital, as between the atoms. Most metals' empty p shells aren't projected on, so their neighbours' counts and shares take in part of that weight.", "These states are calculated without spin–orbit coupling, which would split Br 4p.", "The remaining notes are on the crystal's structure and ground state.", "In our tests on five chlorides and bromides, the gap in r²SCAN with a U was up to 1.5 eV too narrow.", "r²SCAN+U+rVV10 can choose the wrong magnetic order, or give one to a crystal that really has none.", "With a U, an order of the d orbitals can distort a crystal far more than it really does."], "caution": "The crystal's structure or ground state is in some doubt; see the notes after the results.", "values": {"filled_shells": {"K 3p": {"electrons_per_atom": 6.0, "centre_eV": -13.59, "lower_mark_eV": -13.7, "upper_mark_eV": -13.4}, "Cr 3d": {"electrons_per_atom": 4.6, "centre_eV": -1.99, "lower_mark_eV": -3.8, "upper_mark_eV": -0.4}, "Br 4p": {"electrons_per_atom": 5.7, "centre_eV": -2.83, "lower_mark_eV": -3.9, "upper_mark_eV": -1.9}}, "shares_within_0.3_eV_of_the_valence_band_top_percent": {"Cr 3d": 61, "Br 4p": 35, "the rest": 4}, "shares_within_0.3_eV_of_the_conduction_band_bottom_percent": {"Cr 3d": 68, "Br 4p": 26, "the rest": 6}, "shares_of_the_highest_filled_state_percent": {"Cr 3d": 58, "Br 4p": 38, "the rest": 4}, "shares_of_the_lowest_empty_state_percent": {"Cr 3d": 72, "Br 4p": 22, "the rest": 7}, "other_spins_edge_below_the_valence_band_top_eV": 1.81, "other_spins_edge_above_the_conduction_band_bottom_eV": 1.94, "top_and_bottom_have_opposite_spins": false}, "structure": {"cell": {"a": 12.34, "b": 12.347, "c": 9.127, "beta": 90.81}, "sites": [["K", "4e", 0, 0.2259, 0.25], ["K", "4e", 0, 0.6323, 0.25], ["K", "8f", 0.2013, 0.0647, 0.6288], ["Cr", "4c", 0.25, 0.25, 0], ["Br", "8f", 0.0792, 0.1335, 0.9372], ["Br", "8f", 0.1252, 0.4104, 0.0679], ["Br", "8f", 0.246, 0.1755, 0.3055]], "relaxed_in": "r²SCAN+U+rVV10 (U = 1 eV on Cr)", "starting_structure": "a guess, made by putting other elements into another crystal's structure, and relaxing or resizing it with learned potentials"}, "ground_state": {"method": "r²SCAN+U+rVV10", "program": "our DFT code", "energy_above_hull_meV_per_atom": 3, "magnetic_order": "ferromagnetic", "kind_of_order_is_decided_in_this_method": false}, "notes_on_the_results": {"notes": ["The highest energy at which K 3p holds most of the states is −13.26 eV, and the next band begins 8.30 eV above that.", "The remaining notes are on the crystal's structure and ground state.", "The crystal's relaxation began in space group R-3c with 22 atoms in the primitive cell, and didn't keep that symmetry.", "The magnetic order is undecided, since the lowest states are too close to rank with confidence. The spins lie 7.6 Å or more apart and hardly couple, so they would be paramagnetic at all but the lowest temperatures.", "The gap depends on the order: in r²SCAN+U+rVV10 and on the same k-points, another state, with opposed spins and no net moment, has a gap that is 0.05 eV wider.", "The electrons with a U may settle in several states, and this is the lowest that a search found in this cell."]}, "run_times": {"this_property": ["Our DFT code, r²SCAN+U+rVV10 single point with density of states (22 atoms, 3×3×3 k-mesh, 294-point k-mesh for the density of states, spin-polarised): 74 s on 16 vCPUs (AMD EPYC)."]}}